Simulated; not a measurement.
{"series": "The residual resistivity of RuAl (CsCl type) with Si on sites of Al", "what_changes": "their number", "about": "These values are gathered from the members' own records, and the series may have further members that aren't given here. A pair of members is compared in the methods that have both. The methods disagree on it if two put it in opposite orders, each by more than any stated margin, and it's otherwise too close to tell if one is within that margin. Signs are counted likewise. A percentage is null where the mean size is within the margin. Agreement between methods doesn't show that they're right.", "quantities": [{"quantity": "the residual resistivity, in µΩ·cm", "methods_and_checks": ["The Kubo–Greenwood formula on plane-wave DFT in VASP, with our own extrapolation from an added scattering rate η to none, in three random supercells of about 200 sites, with their atoms at rest after relaxations by a learned potential and then PBEsol. The cells' scatter leaves a value unsure by several per cent or more, in all the methods alike, so close members' order is unsure. We didn't calculate whether a crystal would hold so much disorder. We compared about 680 of our results with about 3 defects for each 100 sites, in PBEsol, with the dilute limit by another method and program, which they needn't match exactly. In hosts with ample carriers, about 530 defects with no spin gave a median of 0.99 times that limit, with four fifths between 0.78 and 1.22 times, and all between 0.3 and 2.5. Another 70 weak scatterers, whose limit is under 5 µΩ·cm, gave 0.8 to 2.3 times, and 34 that were run with spin 0.2 to 1.9. In semimetals and other hosts with few carriers, 46 gave 0.1 to 3.3 times. That leaves out the cases that we call unresolved and ten whose guests lay in another place, and no larger amount was compared. The functionals share these errors, so their spread is no bound on them. This method narrowly passed its lab check on crystals. r²SCAN (or PBEsol, for three with moments) was off by a factor of 1.32 on average, where our limit for passing is 1.35, against the measured residual resistivities of 21 crystals with 2 to 26% of vacancies or solutes. It gave 0.6 to 1.3 times the measured value, but 3.5 times for one nitride whose perfect crystal is unstable. It put in the right order all ten pairs that differ only in amount, and whose measured values differ by over 20%. None had interstitials or exchanged atoms, and none was of NiAl, TiN, Ru, Mo, Rh or Ir."], "members": [{"member": "6.1 for each 100 of all its sites, which is 12% of its Al sites", "r²SCAN": 2.9, "PBEsol": 2.8, "LDA": 2.8}, {"member": "11.8 for each 100 of all its sites, which is 24% of its Al sites", "r²SCAN": 4.4, "PBEsol": 4.2, "LDA": 4.2}, {"member": "25.0 for each 100 of all its sites, which is 50% of its Al sites", "r²SCAN": 7.6, "PBEsol": 8.2, "LDA": 8.2}], "agreement": {"margin": 2.0, "all methods": {"on_each_member's_sign": {"agree": 3, "disagree": 0}, "on_each_pair's_order": {"agree": 2, "disagree": 0, "too_close_to_tell": 1}}, "PBEsol against r²SCAN": {"on_each_member's_sign": {"agree": 3, "disagree": 0}, "on_each_pair's_order": {"agree": 2, "disagree": 0, "too_close_to_tell": 1}, "mean_difference": 0.1, "mean_absolute_difference_as_percent_of_the_mean_size": 6.0, "mean_absolute_difference_in_changes_between_members_as_percent_of_their_mean_size": 17.0}, "LDA against r²SCAN": {"on_each_member's_sign": {"agree": 3, "disagree": 0}, "on_each_pair's_order": {"agree": 2, "disagree": 0, "too_close_to_tell": 1}, "mean_difference": 0.1, "mean_absolute_difference_as_percent_of_the_mean_size": 6.0, "mean_absolute_difference_in_changes_between_members_as_percent_of_their_mean_size": 17.0}}}]}